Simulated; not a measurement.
{"property": "core-level binding energies and their shifts (XPS)", "surface": "bare W(110)", "species": "SiH2 (silylene), after a reaction on the surface. It is split into Si (bonded to the surface's W) and 2 × H (bonded to the surface's W). Within the adsorbate 2 Si–H bonds opened.", "structure_from": "r²SCAN+rVV10 in our DFT code relaxed it, after a search with a learned potential. That search was for the whole adsorbate and met this product on the way, so other products may lie lower, and the barrier to it wasn't calculated. In that functional it lies at -5.69 eV from the clean slab and the free adsorbate.", "series": ["Core levels of the products of the adsorption of SiHx on bare W(110), changing the number of H", "Core levels of the products of the adsorption of SiH2 on the close-packed faces of bare metals, changing the metal", "Core levels of the products of the adsorption of SiH2 on the metals, nitrides and oxides that meet in selective deposition, changing the surface"], "slab": "The slab was cut from the bulk crystal, with 4 atomic layers. The lowest 2 are held at the bulk's places. Here its cell has 64 W, Si and 2 H in all, on 1.13 nm², which makes 0.88 of the added species per nm².", "definition": "A binding energy is the energy that takes one electron out of that atom's core shell, with the other electrons relaxed and the nuclei held, as in the main line of an X-ray photoelectron spectrum (XPS). It counts from the Fermi level. For a shift from a gas, the clean face's work function is added. A shift is this line less the other, so that a positive one is a higher binding energy. Its initial-state part is the change in the depth of the shell's Kohn–Sham level without a hole, and its final-state part is the rest, which is negative where the hole is better screened. Satellites, multiplets and vibrations are left out.", "method": "Plane-wave PAW DFT in VASP 6.6.1, in r²SCAN, RPBE and PBEsol, all on that one structure, with a cutoff of 450 eV, real-space projectors, Gaussian smearing of 0.15 eV, a Γ-centred 3×3 mesh, and the Coulomb kernel cut off across the vacuum. The PAW files are W_sv_GW, Si_GW and H. Each energy is the difference of two self-consistent total energies, with and without the hole (ΔSCF). The hole is spherical and has no spin, and the rest of the core is frozen. The runs have no spin. The electron goes to the Fermi level. Our own classical correction, for a charge and its mirror image with the calculated dipole, takes out the repulsion of the hole's periodic images. Charges are Bader's, from critic2, and count the hole's own. They're only a rough guide to a shift, since a hole makes its atom's basin swell, and the border between two atoms of one element moves easily. So a species' gain of Bader electrons overstates what the hole draws from the slab, most of all where its atom is bonded to the surface. A bond here is a distance within about 0.4 Å of the sum of two covalent radii. For H that is 0.3 Å, so a line's fragment may be named without an H that bridges to the surface.", "scale": "The calculation gives only differences, so each functional is made to match one measured line of each element, which no shift depends on: Si 2p3/2 at 107.1 eV in SiH4 gas (our estimate from the 107.3 eV that Ozaki et al., 2016 give for Si 2p, which we take for the doublet's centre); W 4f7/2 at 31.4 eV from the Fermi level in tungsten (as given by the X-Ray Data Booklet).", "known_errors": "Our lab check was on faces of metals, clean and with atoms or small molecules. r²SCAN missed 19 measured shifts of the substrate's own top atoms by 0.07 eV on average, or 20% of their mean size (RPBE by 0.06 eV and PBEsol by 0.06 eV), and by 0.1 at most, and had the right sign in 15 of the 15 of 0.2 eV or more. It missed 34 binding energies by 0.20 eV on average, or 0.05% (RPBE by 0.26 eV and PBEsol by 0.27 eV), and by 0.7 at most. In a change of those from one species or surface to another it missed by 0.29 eV, or 23% of the changes' mean size. That met our own marks. It had no case like this one, with such a species on this sort of substrate, so these values' errors may be larger. On the molecules by which we chose the PAW files, r²SCAN's shifts differed on average from those of all-electron PySCF, whose whole core relaxes, by 0.18 eV for Si (7%; 6 molecules; 0.11 eV in the final-state part alone) and 0.07 eV for W (1%; 4 molecules; 0.03 eV in the final-state part alone). In tests on Al, Cu or Ru, a line moved by 0.02 eV on average and 0.07 at most with the holes twice as far apart, at the same coverage (6 holes, in PBEsol); by 0.01 eV on average and 0.02 at most with a finer k-mesh (6 holes, in PBEsol); by 0.04 eV on average and 0.14 at most with a cutoff of 600 eV and exact projectors (6 holes, in r²SCAN). At the top of a tall species the holes' distance moved one by 0.11 eV. No thicker slab of a metal was tested. No shift of a surface species from a free molecule was checked against measurements, and such a one also has the error of the face's vacuum level. The lines are for this coverage, and include the field of the species in the other cells. In three PBEsol tests outside metals, a quarter of the coverage moved a line by 0.14 to 0.37 eV, or 14 to 27% of the species' change to the vacuum level. A line also depends on its structure: bonds 0.02 Å shorter moved one molecule's Hf 4f by 0.22 eV.", "substrate": {"about": "Its own lines are of a hole in a supercell of 64 atoms of the bulk crystal, at the slab's calculated lattice. The scales' crystals have lattices of their own, so even a pure metal's line can differ a little from the one that sets its scale.", "binding_energy_eV": {"W 4f7/2": {"r²SCAN": 31.39, "RPBE": 31.39, "PBEsol": 31.39}}, "clean_face's_work_function_eV": {"r²SCAN": 4.92, "RPBE": 4.68, "PBEsol": 4.92}, "work_function_with_the_species_in_r²SCAN_eV": 4.92}, "lines": [{"line": "Si 2p3/2", "atom": "Si1", "which_is": "Si, bonded to 4 W of the surface", "atoms_like_it_with_itself": 1, "bond_lengths_ang": {"surface W": [2.43, 2.48, 2.7, 2.91]}, "height_over_the_clean_face's_outermost_heavy_atom_ang": 1.8, "binding_energy_eV": {"r²SCAN": 98.11, "RPBE": 98.24, "PBEsol": 98.44}, "shifts": [{"from": "free SiH2's Si bonded to 2 H", "eV": {"r²SCAN": -5.26, "RPBE": -5.37, "PBEsol": -5.06}, "initial-state_part_in_r²SCAN_eV": -0.41, "final-state_part_in_r²SCAN_eV": -4.85}], "in_r²SCAN": {"bader_charge_without_and_with_the_hole_e": [-0.23, -0.76], "species'_gain_of_bader_electrons_with_the_hole": 1.53, "correction_for_the_hole's_images_already_included_eV": 0.0}}, {"line": "W 4f7/2", "atom": "W2", "which_is": "surface W bonded to H and 10 W, and to Si of the species", "atoms_like_it_with_itself": 3, "bond_lengths_ang": {"H": [2.05], "W": "2.74 to 3.20", "species Si": [2.7]}, "height_over_the_clean_face's_outermost_heavy_atom_ang": 0.1, "binding_energy_eV": {"r²SCAN": 31.31, "RPBE": 31.3, "PBEsol": 31.29}, "shifts": [{"from": "the substrate's own line", "eV": {"r²SCAN": -0.08, "RPBE": -0.09, "PBEsol": -0.1}, "initial-state_part_in_r²SCAN_eV": 0.1, "final-state_part_in_r²SCAN_eV": -0.18}], "in_r²SCAN": {"bader_charge_without_and_with_the_hole_e": [0.23, -0.37], "range_of_the_like_atoms'_initial-state_shifts_from_this_one_eV": [-0.21, 0.05], "correction_for_the_hole's_images_already_included_eV": 0.0}}, {"line": "W 4f7/2", "atom": "W3", "which_is": "surface W bonded to H and 10 W", "atoms_like_it_with_itself": 3, "bond_lengths_ang": {"H": [1.89], "W": "2.68 to 3.17"}, "height_over_the_clean_face's_outermost_heavy_atom_ang": 0.0, "binding_energy_eV": {"r²SCAN": 31.18, "RPBE": 31.18, "PBEsol": 31.18}, "shifts": [{"from": "the substrate's own line", "eV": {"r²SCAN": -0.21, "RPBE": -0.21, "PBEsol": -0.21}, "initial-state_part_in_r²SCAN_eV": -0.08, "final-state_part_in_r²SCAN_eV": -0.13}], "in_r²SCAN": {"bader_charge_without_and_with_the_hole_e": [0.12, -0.46], "range_of_the_like_atoms'_initial-state_shifts_from_this_one_eV": [-0.01, 0.09], "correction_for_the_hole's_images_already_included_eV": 0.0}}, {"line": "W 4f7/2", "atom": "W4", "which_is": "surface W bonded to 10 W, and to Si of the species", "atoms_like_it_with_itself": 1, "bond_lengths_ang": {"W": "2.67 to 3.32", "species Si": [2.43]}, "height_over_the_clean_face's_outermost_heavy_atom_ang": 0.0, "binding_energy_eV": {"r²SCAN": 31.05, "RPBE": 31.05, "PBEsol": 31.06}, "shifts": [{"from": "the substrate's own line", "eV": {"r²SCAN": -0.34, "RPBE": -0.34, "PBEsol": -0.34}, "initial-state_part_in_r²SCAN_eV": -0.28, "final-state_part_in_r²SCAN_eV": -0.06}], "in_r²SCAN": {"bader_charge_without_and_with_the_hole_e": [-0.09, -0.75], "correction_for_the_hole's_images_already_included_eV": 0.0}}], "agreement_of_the_functionals": {"shifts_whose_sign_they_agree_on": 3, "shifts_whose_sign_they_disagree_on": 0, "other_shifts_within_0.1_eV_of_zero_in_one_or_more": 1, "their_mean_span": "0.08 eV, or 6% of the shifts' mean size"}, "clean_face's_top_atoms'_binding_energies_in_r²SCAN_eV": ["W bonded to 10 W, 0.0 Å deep: 31.16", "W bonded to 14 W, 2.2 Å deep: 31.40"], "structure": {"about": "In Å, with z along the outward normal. The atoms with lines are numbered, and the rest of the species and the slab's nearest atoms follow.", "cell_ang": [[10.951, 0.0, 0.0], [-3.65, 10.325, 0.0], [0.0, 0.0, 19.0]], "atoms": ["Si1 0.00 0.00 0.00", "W2 1.71 -1.17 -1.74", "W3 -6.47 -1.18 -1.81", "W4 -1.03 -1.24 -1.82", "H -7.71 -0.27 -0.71", "W 0.87 1.48 -1.79", "H -0.45 2.47 -0.77", "W -1.91 -2.48 -4.01", "W -7.39 -2.45 -3.98", "W -5.55 0.12 -3.99", "W -3.76 -1.17 -1.83", "W -0.07 -3.77 -1.83", "W -0.07 0.12 -3.98", "W -5.57 -3.75 -1.83", "W 0.83 -2.46 -3.99", "W 2.65 -3.74 -1.83", "W 2.66 0.13 -3.98", "W -7.36 1.43 -1.81", "W -1.89 1.37 -1.74", "W -2.82 -3.76 -1.84", "W -4.64 -2.46 -3.99", "W -2.81 0.12 -3.98", "W -4.61 1.40 -1.83"]}, "run_times": ["the ground state of a slab in VASP, in PBEsol and then RPBE and then r²SCAN (67 atoms): 4,590 s on 16 vCPUs (AMD EPYC).", "a core hole of a slab in VASP, in PBEsol and then RPBE and then r²SCAN, 4 runs (67 atoms): 5,464 to 10,104 s each on 16 vCPUs (AMD EPYC, Intel Xeon)."]}